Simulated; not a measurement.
{"formula": "Ga2TeS2", "space_group": "I4_1md", "property": "point defect", "of": {"defect": "S on Te's site"}, "method": {"name": "r²SCAN+rVV10 supercell at one k-point, searched from several starting structures in PBEsol, corrected for its size, and set against HSE06's band edges", "program": "VASP 6.6.1, with our DFT code for the band edges and the permittivity, and pydefect 0.10.1 for the correction", "known_error": "This sort of defect wasn't checked systematically, but donors' levels deeper than 0.1 eV were 0.4 eV from measured ones on average, and anion vacancies' 0.6 eV, and localised holes were up to 0.8 eV too deep; formation energies were 0.5 eV off for Schottky and Frenkel pairs, nearly all in halides, and a like calculation of neutral oxygen vacancies was 0.8 eV off."}, "notes": ["Charges from +2 to −2 were calculated, in a supercell of 50 atoms whose images lie 10.1 Å apart. There, at one mean-value k-point, away from Γ, VASP relaxed 15 defect structures with PBEsol, and then, with r²SCAN+rVV10, the best at each charge that the defect held. A relaxation stops, often at its first step in the second functional, once it is predicted to gain under 4 meV more in the first or 8 meV in the second, and that gain is counted. One that runs out of steps may have up to 50 meV left. The size correction (after Kumagai and Oba) uses a static permittivity of 7.4 to 9.1 by axis.", "An electron that might trap itself beside it wasn't sought. Only the nearest neighbours are listed, so longer bonds may be left out. HSE06 often makes so wide a gap too narrow, by a few tenths of an eV or, in the widest, by over 2 eV, so levels may lie further from one edge or both than is given, and one just inside the true gap may be missed. The edges' error also passes into the formation energies of charged states, and of those with a shallow or localised carrier.", "The remaining notes are on the crystal's structure and ground state.", "The gap in r²SCAN+rVV10 is typically 20 to 30% too narrow, by our tests.", "With spin–orbit coupling a gap in r²SCAN+rVV10 is usually too narrow, so it needn't be nearer the real one than the gap without."], "caution": "Some of these results are doubtful; see the notes after them.", "structure": {"cell": {"a": 7.079, "c": 10.117}, "sites": [["Ga", "8b", 0, 0.2222, 0], ["Te", "4a", 0, 0, 0.5883], ["S", "8b", 0, 0.2579, 0.2248]], "relaxed_in": "r²SCAN+rVV10", "starting_structure": "a calculated one from the Materials Project"}, "values": {"host_band_gap_eV": 3.02, "stable_charges": [1, 0], "further_charges_may_be_stable": true, "transition_levels": [{"charges": "+1/0", "above_valence_band_eV": 0.12, "below_conduction_band_eV": 2.9, "kind": "hole localised at the defect"}], "formation_energy_with_fermi_level_at_valence_band_top_eV": {"+1": 0.15, "0": 0.27}, "formation_energy_with_fermi_level_in_mid_gap_eV": 0.27, "growth_for_these_energies": {"favours_the_defect": "most", "chemical_potentials_from_elements_at_0_K_eV": {"S": -0.63, "Te": 0.0}, "in_equilibrium_with": ["solid Ga₂S₃ from the Materials Project"]}, "opposite_growth": {"chemical_potentials_from_elements_at_0_K_eV": {"S": -0.77, "Te": 0.0}, "in_equilibrium_with": ["solid Ga₂Te₃ from the Materials Project"], "adds_to_formation_energy_eV": 0.14}, "unpaired_electrons": {"+1": 1, "0": 0}}, "ground_state": {"method": "r²SCAN+rVV10", "program": "our DFT code", "energy_above_hull_meV_per_atom": 0, "magnetic_order": "none"}, "notes_on_the_results": {"notes": ["Aligned by the mean electrostatic potential, HSE06's valence-band top lies 0.30 eV below r²SCAN+rVV10's, and its conduction-band bottom 0.28 eV above r²SCAN+rVV10's, whose gap is 2.43 eV with the supercell's settings. These values leave out spin–orbit coupling, which narrows the ground state's gap by 0.12 eV. Unless it is said below, a deep level stays put while those edges move, so its depth changes by that edge's shift.", "At the level (+1/0) the hole is localised on a single Te (one with 2 Ga neighbours). Its energy is taken from the orbital that it empties, in the distorted cell with that orbital filled, since r²SCAN would spread it out, and moves with the valence-band top from r²SCAN to HSE06.", "At a charge of 0, it has 2 Ga at 2.24 Å, where Te had 2 Ga at 2.56 Å, and lies 0.4 Å off the site. At a charge of −2, it has 2 Ga at 2.25 Å, where Te had 2 Ga at 2.56 Å, and lies 0.4 Å off the site, and one Ga atom has moved 0.8 Å off its site. At a charge of +1 the defect has the localised hole. 65% of its orbital is on one Te. The Te's 2 bonds to Ga, of 2.57 Å, lengthen by 0.08 Å.", "The following capture's numbers are only for information, and aren't settled, since the energy of one of its two charges isn't. At a charge of −2 the defect can capture a hole from the valence-band top, which frees 2.34 eV. The atoms then move, by 8.4 amu^½ Å in mass-weighted distance, and give 0.59 eV to phonons, so the emission peaks at 1.75 eV. Of that relaxation, 0.03 eV is the correction for the cell's size, mostly for the ions' polarisation beyond it. The motion and its forces are only those within the cell. By the forces that set off that motion, the phonons' mean energy is 20 meV. That makes the band 0.25 eV wide at half its height in the cold, and 0.42 eV at 300 K. The classical barrier to capture and the Huang–Rhys factor are too sensitive to the small forces that were left on the initial structure to be given. Any error in HSE06's gap passes into these energies. This capture is at the level (−1/−2), 2.34 eV above the valence-band top and 0.68 eV below the conduction-band bottom. That isn't among the levels above, since the state at a charge of −1 misses being stable by 0.35 eV where it comes nearest. In that state, with one unpaired electron and 60% of the atoms' spin on two Ga and one Te, it has 2 Ga at 2.25 Å, where Te had 2 Ga at 2.56 Å, and lies 0.4 Å off the site. Stiff modes rule the phonons' mean energy, so a Huang–Rhys factor made from it would be a lower bound. In our tests in GaN, this method's emission peaks were 0.15 to 0.9 eV too low.", "The last two electrons at a charge of −2 were also put into the perfect crystal, with their distortion, and relaxed as the defect was. Their level there is 2.70 eV above the valence-band top. The defect's own level can't be set directly against that, since its size correction puts the whole charge at the guest. With the guest and the pair corrected as two point charges instead, the defect binds each electron 0.02 eV less deeply than the perfect crystal does. The crystal may also hold a deeper pair of another kind, which wasn't sought.", "At a charge of −2 the last two electrons are bound hardly more deeply, if at all, than a pair that the perfect crystal holds by itself. So they may well be the host's, and that charge isn't counted. Whether a charge more negative than 0 is stable isn't known, since that turns on an energy that this method can't give.", "These numbers aren't settled, and are only for information. With the Fermi level at the valence-band top, the formation energy came out at 3.31 eV at a charge of −1 and 5.65 eV at −2. Counted from the valence-band top, the runs put the level (0/−2) at 2.69 eV."]}, "run_times": {"this_property": ["Our DFT code, r²SCAN single point, 2 runs (10 atoms): 7 s (75 k-points) and 13 s (144 k-points) on 4 vCPUs.", "Our DFT code, r²SCAN single point with band energies, 3 runs (10 atoms, 75 k-points): from 12 s (bands at 4 k-points) to 16 s (bands at 43 k-points) on 4 vCPUs, summing to 42 s.", "Our DFT code, HSE06 single point with band energies (10 atoms, 75 k-points, bands at 2 k-points): 81 s on 16 vCPUs (AMD EPYC).", "Our DFT code, r²SCAN DFPT Γ-point phonons, permittivity and Born charges with their ground state (10 atoms, 75 k-points, further k-points of its own for the field's response): 33 s on 16 vCPUs (AMD EPYC).", "pydefect, finite-size charge corrections, 23 runs: 2 to 4 s each on 4 vCPUs, summing to 68 s.", "Its runs, timed or not, include those on the perfect crystal, and any on an element, but not those behind its hull of competing phases."]}}